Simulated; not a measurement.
{"material": "amorphous SiO₂/largely crystalline HfO₂ with an oxide layer of 50% In and 50% Nb", "family": "dipole layers between amorphous silica and largely crystalline hafnia", "design": {"dopant": "Nb", "codopant": "In", "share": 50}, "added_cations_1e14_per_cm2": {"In": 3.63, "Nb": 3.63}, "method": "Learned potentials made this structure. NEP89 quenched the two films, and PET-MAD relaxed them, and then, with every mass set to 25 u, melted the middle of the stack at 5000 K, held it at 3200 K for 4.5 ps, cooled it to 1400 K in 9 ps and then to 100 K, and relaxed it. r²SCAN at 500 eV (PAW, Γ point, dipole correction) then relaxed it for up to 12 steps, towards 0.12 eV/Å. Atoms tagged 0 stayed where the potentials put them, and those tagged 2 moved as one body. The undoped stacks' and crystalline oxides' values were calculated beforehand in the DFT code, with the same PAW files. A threshold shift is the vacuum step of a blank, which is the same stack with a layer of HfO₂, less this stack's.", "check_against_measurements": "This method missed its check: for six elements, differences between mean shifts were 0.32 V off, where 0.25 was allowed and predicting no change gives 0.44. That supports a large change's direction, and not its size. The other quantities are unchecked. No measured shift was compared for In. No measured shift was compared for Nb.", "limits": "There is no silicon channel, gate metal or fixed charge, and the layer was put at the interface by hand. The potentials have no explicit long-range electrostatics. PET-MAD's energies favour large dipoles more than r²SCAN's do, so it probably exaggerates differences between layers. The slab's free faces can set its gap. The melt's height is fixed by an assumed volume for each oxide, which the added thickness mostly repeats.", "note": "This is one small glass. Its step scatters from glass to glass by 0.6 to 1.2 V, depending on the layer, so only the mean of many is a prediction. A state's shares are as the DFT code divides it among the atoms, and another division would give other shares.", "zero_of_the_shifts": "The blank only adds HfO₂ to HfO₂, which should shift nothing, yet its vacuum step lies 0.26 ± 0.05 V from that of the stack with no layer, for an unknown cause. So the zero of these shifts is unsure by about that much, and those from the blank were mostly more negative than the measured ones. This layer's mean shift is negative from the blank and positive from the stack with no layer, so the calculation doesn't show which way it moves a threshold.", "threshold_shift_of_all_cells_V": {"mean": -0.036, "standard_error": 0.068, "cells": 126, "mean_from_the_stack_with_no_layer": 0.229}, "r2SCAN": {"vacuum_step_hafnia_less_silica_eV": -1.422, "slab_gap_eV": 3.485, "highest_filled_state_shares": {"Si": 0.01, "O": 0.96, "Hf": 0.01, "In": 0.01, "Nb": 0.0}, "lowest_empty_state_shares": {"Si": 0.02, "O": 0.47, "Hf": 0.04, "In": 0.29, "Nb": 0.18}, "threshold_shift_V": -0.491, "largest_force_left_eV_per_angstrom": 0.265, "dopants": {"In": {"effective_coordination_number": 4.69, "oxygen_bond_angstrom": 2.142, "share_of_its_oxygens_on_Si": 0.27, "share_of_its_oxygens_on_Hf": 0.47}, "Nb": {"effective_coordination_number": 4.52, "oxygen_bond_angstrom": 1.901, "share_of_its_oxygens_on_Si": 0.29, "share_of_its_oxygens_on_Hf": 0.35}}, "Si_O_Si_bridges": 42, "oxygens_on_one_Si": 12, "O_O_bonds": 0}, "structure_from_the_learned_potentials": {"cell_angstrom": [10.5, 10.5, 30.0], "elements": "Si Si O O O O Si Si O Si Si Si O O Si O O O O O Si Si Si O Si Si O O Si Si O Si O O O O O Si Si O O O O O O O O O O O Si O Si O O O Si O O O Si O O O O O O O O Si Si O O O O O O O O Hf Hf O Hf Hf O O Hf O O Hf Hf O O O Hf O O O O O O O Hf O O Hf Hf Hf Hf O O Hf Hf O O O Hf Hf O O O O O O Hf O O Hf Hf O O O O Hf O O Hf O O O Hf O Hf O In Nb In O O O O O O O O Nb O In Nb O O O O In O O O Nb", "tags": "010100010111011111010101011000001110111100011011101101011010000110011010122222112222222112211212121211111112222112212221112122121212211111221111111111111111111111111111", "positions_angstrom": [[0.085, 1.847, 6.56], [1.132, 8.257, 9.63], [5.733, 1.923, 9.222], [4.591, 2.676, 12.355], [9.48, 2.924, 5.929], [9.494, 8.159, 6.5], [8.336, 3.964, 6.555], [1.801, 10.289, 12.1], [6.788, 7.422, 6.27], [3.82, 3.78, 11.472], [6.807, 1.801, 10.4], [4.734, 1.034, 12.315], [6.843, 3.628, 5.981], [4.621, 5.141, 11.102], [4.311, 6.72, 11.361], [1.403, 7.538, 15.945], [5.438, 7.194, 12.404], [0.641, 0.919, 11.988], [8.656, 5.58, 6.451], [6.83, 8.419, 16.186], [0.212, 9.227, 6.851], [9.735, 4.678, 11.239], [4.4, 2.756, 8.827], [5.603, 1.222, 19.373], [8.275, 7.118, 6.932], [8.868, 7.142, 10.028], [1.535, 9.151, 10.913], [4.267, 8.167, 5.488], [3.259, 9.254, 6.239], [3.869, 7.798, 8.607], [1.657, 8.867, 6.127], [5.261, 3.991, 6.242], [4.165, 6.026, 17.061], [8.57, 5.666, 10.669], [10.028, 8.204, 13.821], [4.216, 2.88, 5.617], [3.361, 0.349, 11.809], [6.542, 9.775, 17.038], [6.392, 6.432, 13.446], [3.461, 3.144, 10.047], [1.594, 2.156, 6.011], [10.28, 0.24, 6.364], [2.362, 7.375, 9.035], [4.585, 7.684, 10.074], [2.812, 6.719, 12.042], [8.092, 7.309, 8.552], [8.335, 1.619, 9.804], [1.595, 5.588, 14.252], [6.905, 3.219, 11.176], [3.715, 9.208, 7.809], [7.496, 3.558, 12.64], [8.601, 8.194, 11.248], [5.203, 6.975, 6.168], [6.756, 4.891, 13.12], [8.313, 3.641, 8.136], [8.297, 10.013, 13.102], [8.668, 8.484, 12.885], [0.012, 2.103, 8.161], [10.466, 7.151, 9.817], [4.516, 6.73, 7.607], [3.172, 1.799, 6.288], [5.078, 5.465, 5.542], [3.427, 1.845, 7.899], [0.371, 5.569, 11.97], [10.154, 3.682, 10.056], [3.462, 0.288, 5.731], [4.916, 3.97, 7.854], [5.075, 0.762, 13.886], [6.079, 0.724, 11.407], [9.313, 2.744, 9.03], [1.845, 5.544, 12.661], [0.502, 9.185, 8.469], [3.113, 0.842, 18.859], [4.371, 4.294, 22.699], [1.895, 2.539, 24.456], [4.704, 6.044, 24.51], [9.953, 2.536, 24.511], [1.895, 6.041, 24.457], [9.554, 2.729, 17.024], [9.514, 6.037, 18.715], [3.261, 9.54, 22.983], [7.144, 9.542, 24.455], [5.849, 7.79, 24.085], [0.597, 4.286, 24.086], [4.371, 0.792, 22.7], [1.843, 7.791, 22.498], [0.596, 7.787, 24.085], [5.691, 6.108, 20.728], [8.986, 0.836, 19.277], [0.599, 0.787, 24.086], [8.512, 9.54, 22.983], [7.35, 9.838, 18.419], [4.96, 9.766, 17.293], [9.623, 0.788, 22.698], [4.254, 5.982, 19.214], [7.094, 7.787, 22.498], [10.08, 9.51, 16.941], [1.895, 9.539, 24.456], [8.338, 9.36, 20.866], [7.145, 6.042, 24.458], [0.123, 4.616, 19.588], [0.406, 7.388, 19.16], [6.975, 4.447, 20.376], [0.851, 1.805, 18.457], [7.98, 2.615, 20.769], [1.827, 8.033, 20.367], [1.824, 4.121, 20.436], [3.26, 6.043, 22.984], [5.846, 0.79, 24.086], [4.703, 9.54, 24.51], [7.141, 2.539, 24.455], [0.936, 9.406, 15.366], [9.508, 9.368, 18.771], [9.954, 6.038, 24.508], [1.844, 4.29, 22.5], [5.448, 4.2, 19.105], [8.51, 2.537, 22.984], [8.511, 6.038, 22.983], [4.701, 2.543, 24.512], [3.002, 9.702, 20.892], [3.073, 2.563, 20.841], [5.582, 6.357, 14.842], [9.621, 4.286, 22.7], [0.454, 2.481, 20.816], [3.261, 2.542, 22.983], [7.093, 0.789, 22.499], [10.268, 5.559, 16.908], [5.846, 4.291, 24.087], [9.632, 2.707, 19.25], [7.091, 4.291, 22.5], [8.301, 5.988, 20.76], [1.844, 0.792, 22.498], [9.622, 7.789, 22.696], [6.97, 7.76, 20.331], [0.624, 9.738, 20.036], [3.343, 7.938, 19.081], [7.207, 0.566, 20.3], [8.257, 4.24, 18.677], [4.372, 7.792, 22.697], [9.953, 9.537, 24.51], [1.715, 0.932, 20.321], [2.762, 6.022, 20.781], [4.362, 9.83, 19.188], [8.379, 7.66, 18.821], [2.192, 5.52, 16.391], [5.993, 6.798, 16.651], [4.25, 2.595, 18.475], [9.115, 3.686, 12.387], [1.818, 9.659, 13.585], [1.849, 3.396, 16.162], [7.728, 7.32, 13.569], [10.456, 1.061, 14.999], [2.014, 0.332, 16.329], [9.079, 4.758, 14.768], [2.882, 4.386, 18.692], [5.978, 1.774, 15.228], [2.484, 4.117, 12.285], [9.475, 1.167, 13.177], [0.943, 1.84, 16.492], [6.884, 3.404, 15.878], [5.813, 7.273, 18.546], [5.78, 9.398, 20.554], [4.67, 2.17, 16.407], [10.263, 6.473, 14.906], [7.55, 5.857, 16.885], [7.017, 0.522, 16.089], [7.476, 2.268, 13.634], [8.481, 4.156, 16.374]]}, "structure_after_r2SCAN": {"cell_angstrom": [10.5, 10.5, 30.0], "elements": "Si Si O O O O Si Si O Si Si Si O O Si O O O O O Si Si Si O Si Si O O Si Si O Si O O O O O Si Si O O O O O O O O O O O Si O Si O O O Si O O O Si O O O O O O O O Si Si O O O O O O O O Hf Hf O Hf Hf O O Hf O O Hf Hf O O O Hf O O O O O O O Hf O O Hf Hf Hf Hf O O Hf Hf O O O Hf Hf O O O O O O Hf O O Hf Hf O O O O Hf O O Hf O O O Hf O Hf O In Nb In O O O O O O O O Nb O In Nb O O O O In O O O Nb", "tags": "010100010111011111010101011000001110111100011011101101011010000110011010122222112222222112211212121211111112222112212221112122121212211111221111111111111111111111111111", "positions_angstrom": [[0.085, 1.847, 6.56], [1.147, 8.266, 9.619], [5.733, 1.923, 9.222], [4.498, 2.713, 12.329], [9.48, 2.924, 5.929], [9.494, 8.159, 6.5], [8.336, 3.964, 6.555], [1.954, 10.404, 11.921], [6.788, 7.422, 6.27], [3.762, 3.841, 11.466], [6.807, 1.903, 10.418], [4.794, 1.098, 12.354], [6.843, 3.628, 5.981], [4.589, 5.214, 11.195], [4.236, 6.796, 11.362], [1.504, 7.849, 15.847], [5.22, 7.414, 12.467], [0.993, 1.18, 11.616], [8.656, 5.58, 6.451], [6.932, 8.738, 16.097], [0.212, 9.227, 6.851], [9.686, 4.699, 11.244], [4.4, 2.756, 8.827], [5.725, 1.6, 19.282], [8.275, 7.118, 6.932], [8.89, 7.193, 10.01], [1.59, 9.194, 10.858], [4.267, 8.167, 5.488], [3.259, 9.254, 6.239], [3.869, 7.798, 8.607], [1.657, 8.867, 6.127], [5.261, 3.991, 6.242], [4.286, 6.404, 16.971], [8.576, 5.722, 10.656], [10.006, 8.426, 13.756], [4.216, 2.88, 5.617], [3.552, 0.282, 11.72], [6.674, 10.124, 16.912], [6.412, 6.801, 13.348], [3.459, 3.236, 10.014], [1.594, 2.156, 6.011], [10.28, 0.24, 6.364], [2.362, 7.375, 9.035], [4.594, 7.699, 10.055], [2.694, 6.781, 11.924], [8.092, 7.309, 8.552], [8.339, 1.682, 9.856], [1.64, 5.792, 14.231], [6.823, 3.38, 11.096], [3.715, 9.208, 7.809], [7.341, 3.845, 12.557], [8.648, 8.329, 11.15], [5.203, 6.975, 6.168], [6.929, 5.367, 12.815], [8.313, 3.641, 8.136], [8.622, 10.404, 12.787], [8.736, 8.809, 12.746], [0.012, 2.103, 8.161], [10.495, 7.153, 9.834], [4.516, 6.73, 7.607], [3.172, 1.799, 6.288], [5.078, 5.465, 5.542], [3.427, 1.845, 7.899], [0.292, 5.562, 12.029], [10.134, 3.691, 10.079], [3.462, 0.288, 5.731], [4.916, 3.97, 7.854], [5.042, 0.844, 13.936], [6.17, 0.852, 11.488], [9.313, 2.744, 9.03], [1.799, 5.616, 12.643], [0.502, 9.185, 8.469], [3.249, 1.172, 18.734], [4.486, 4.659, 22.581], [2.009, 2.903, 24.339], [4.818, 6.408, 24.393], [10.068, 2.901, 24.393], [2.009, 6.406, 24.339], [9.682, 3.061, 16.974], [9.592, 6.392, 18.625], [3.375, 9.905, 22.866], [7.258, 9.907, 24.337], [5.963, 8.154, 23.967], [0.711, 4.651, 23.968], [4.485, 1.156, 22.582], [1.958, 8.156, 22.38], [0.71, 8.152, 23.967], [5.803, 6.475, 20.619], [9.129, 1.187, 19.203], [0.714, 1.152, 23.968], [8.626, 9.904, 22.866], [7.48, 10.224, 18.298], [5.091, 10.148, 17.176], [9.738, 1.153, 22.581], [4.36, 6.379, 19.119], [7.208, 8.152, 22.38], [10.147, 9.891, 16.827], [2.009, 9.904, 24.339], [8.46, 9.719, 20.746], [7.26, 6.407, 24.34], [0.192, 4.986, 19.544], [0.473, 7.751, 19.1], [7.074, 4.798, 20.27], [1.005, 2.169, 18.371], [8.099, 2.976, 20.674], [1.925, 8.404, 20.258], [1.918, 4.5, 20.321], [3.374, 6.408, 22.866], [5.96, 1.154, 23.968], [4.817, 9.904, 24.392], [7.256, 2.904, 24.338], [1.001, 9.682, 15.296], [9.619, 9.721, 18.683], [10.068, 6.402, 24.39], [1.958, 4.655, 22.383], [5.513, 4.567, 19.023], [8.625, 2.902, 22.867], [8.625, 6.403, 22.865], [4.815, 2.908, 24.394], [3.128, 10.058, 20.776], [3.207, 2.955, 20.69], [5.792, 6.516, 14.813], [9.736, 4.65, 22.582], [0.596, 2.838, 20.719], [3.375, 2.907, 22.866], [7.208, 1.154, 22.381], [10.43, 5.878, 16.859], [5.96, 4.656, 23.969], [9.768, 3.055, 19.158], [7.205, 4.656, 22.383], [8.399, 6.346, 20.639], [1.958, 1.157, 22.381], [9.736, 8.153, 22.578], [7.082, 8.129, 20.221], [0.76, 10.105, 19.909], [3.411, 8.306, 18.952], [7.329, 0.943, 20.185], [8.357, 4.566, 18.602], [4.486, 8.156, 22.579], [10.068, 9.902, 24.392], [1.851, 1.293, 20.188], [2.885, 6.391, 20.683], [4.491, 10.163, 19.07], [8.473, 8.029, 18.713], [2.253, 5.802, 16.439], [6.115, 7.122, 16.581], [4.354, 2.948, 18.381], [9.001, 3.67, 12.378], [1.746, 9.945, 13.453], [1.948, 3.694, 16.075], [7.569, 7.898, 13.43], [10.533, 1.527, 14.819], [2.064, 0.632, 16.197], [9.033, 5.087, 14.738], [2.922, 4.844, 18.539], [5.911, 2.05, 15.178], [2.42, 4.178, 12.276], [9.945, 1.434, 12.866], [1.016, 2.173, 16.372], [6.94, 3.607, 16.077], [5.896, 7.694, 18.464], [5.908, 9.776, 20.441], [4.61, 2.557, 16.321], [10.342, 6.724, 14.855], [7.697, 6.21, 16.906], [7.111, 0.853, 15.944], [6.932, 2.802, 13.682], [8.496, 4.439, 16.363]]}, "run_times": ["melt and quench of 2 cells with the learned potential PET-MAD, 64 runs (168 atoms): 4,223 to 6,777 s each on 4 vCPUs (AMD EPYC).", "r²SCAN relaxation, 127 runs (168 atoms): 143 to 1,041 s each on 16 vCPUs (AMD EPYC, Intel Xeon).", "HSE06 single point, 4 runs (168 atoms): 606 to 761 s each on 16 vCPUs (AMD EPYC, Intel Xeon)."]}